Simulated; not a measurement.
{"formula": "Zr3Ti3NiSb2", "space_group": "P-62m", "property": "magnetic moments under pressure", "method": {"name": "r²SCAN, from cells of slightly less and more volume with the shape and atoms relaxed, at 0 K", "program": "dft", "known_error": "In our tests of r²SCAN on three strongly magnetic metals, the net moment's fall with pressure was within 12% of the measured one in two of them, but three times too small in YFe₂, and in 29 crystals whose d ln m/d ln V was 1 or more, another meta-GGA found no magnetic order in half, and typically differed by a factor of two in the rest."}, "notes": ["The values leave out spin–orbit coupling."], "caution": "Some of these results are doubtful; see the notes after them.", "values": {"log_moment_slope_with_log_volume": 5.61, "hydrostatic_bulk_modulus_GPa": 117}, "structure": {"cell": {"a": 7.388, "c": 3.713}, "sites": [["Zr", "3f", 0.3906, 0, 0], ["Ti", "3g", 0.771, 0, 0.5], ["Ni", "1a", 0, 0, 0], ["Sb", "2d", "1/3", "2/3", 0.5]], "relaxed_in": "r²SCAN", "starting_structure": "a calculated one from the Open Quantum Materials Database"}, "ground_state": {"method": "r²SCAN", "program": "dft", "energy_above_hull_meV_per_atom": 0, "magnetic_order": "antiferromagnetic"}, "notes_on_the_results": {"notes": ["With 2% less and more volume (steps of 0.02 in ln V), and the shape and atoms relaxed, in the same magnetic order, the pressure changes by +2.44 and −2.23 GPa, which is a bulk modulus of 117 GPa. Each 1% of volume changes a by 0.27% and c by 0.46%.", "The integral of the spin density's size, which is 0.31 μB per atom, changes by −11.99% when squeezed and by +10.45% when stretched, so d ln m/d ln V is 5.61.", "Its elastic constants didn't settle whether the structure is mechanically stable, and these results are for it with its symmetry kept.", "The remaining notes are on the crystal's structure and ground state.", "Only some starts reach its moments, and DFT often gives such a metal moments that the real one lacks, so this one's may not be real.", "In its magnetic order, a distortion shifts atoms by up to 0.01 Å, which is averaged out in the structure that is given."]}, "run_times": {"this_property": ["r²SCAN relaxation in a fixed cell, 6 runs (18 atoms, 245 k-points, spin-polarised): from 86 s (2 steps) to 2.5 min (4 steps) on 16 vCPUs (AMD EPYC), summing to 12 min."]}}